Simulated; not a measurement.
{"formula": "BaPdPt2Ga4", "space_group": "R-3m", "property": "relaxed structure and formation energy", "method": {"name": "r²SCAN", "program": "our DFT code", "known_error": "On alloys and other crystals with few anions or none in our tests, it missed measured formation enthalpies by 0.05 eV per atom and volumes by 1.5% on average. Its competing phases and elements may have used any of our builds. Put on one zero, their energies agreed within 0.13 meV per atom in nine of ten, but about one magnetic run in fifty ended in another state."}, "notes": ["A learned potential took the relaxation's first steps, and DFT finished it. No distortion of lower symmetry was looked for, except any that an order of spins or orbitals brings, so the crystal may be unstable against one.", "The values with spin–orbit coupling rest on a further run, with no atom moved. All the others leave it out. In our tests on six compounds, our DFT code and VASP differed by 0.01 eV per atom on average in the coupling's effect on the formation energy.", "The hull is built from a list of measured and predicted phases of these elements, in the same method. Most of those were relaxed by a learned potential and then loosely by DFT, which in a few left the potential's cell as it was.", "In our tests the cohesive energies of 22 transition metals missed by 0.4 eV per atom on average, and a compound carries its elements' errors in proportion.", "The states at the Fermi level are averaged over about 0.1 eV.", "A label such as Ga1 counts that element's sites, in the structure's order.", "The formation energy is relative to bcc Ba, fcc Pd (ferromagnetic in r²SCAN, unlike the real metal; the moments lower that metal by about 10 meV per Pd atom), fcc Pt and α-Ga.", "Our list of phases has no other structure of this formula, so none was compared."], "structure": {"cell": {"a": 4.309, "c": 29.249}, "sites": [["Ba", "3a", 0, 0, 0], ["Pd", "3b", 0, 0, 0.5], ["Pt", "6c", 0, 0, 0.2256], ["Ga", "6c", 0, 0, 0.1331], ["Ga", "6c", 0, 0, 0.4097]], "relaxed_in": "r²SCAN", "before_relaxation": {"source": "a calculated one from the Alexandria database", "space_group": "R-3m", "cell": {"a": 4.354, "c": 29.273}, "sites": [["Ba", "3a", 0, 0, 0], ["Pd", "3b", 0, 0, 0.5], ["Pt", "6c", 0, 0, 0.2269], ["Ga", "6c", 0, 0, 0.1332], ["Ga", "6c", 0, 0, 0.4086]]}}, "values": {"formation_energy_eV_per_atom": -0.699, "energy_above_hull_meV_per_atom": 86, "cohesive_energy_eV_per_atom": 4.31, "band_gap_eV": 0.0, "states_at_fermi_level_per_eV_per_atom": 0.27, "unenhanced_sommerfeld_coefficient_mJ_per_K2_per_mol_of_atoms": 0.63, "density_g_per_cm3": 9.67, "volume_Å3_per_atom": 19.6, "magnetic_order": "none", "formation_energy_with_spin_orbit_eV_per_atom": -0.681, "band_gap_with_spin_orbit_eV": 0.0, "states_at_fermi_level_with_spin_orbit_per_eV_per_atom": 0.27, "dimensions_of_bonding": 3, "is_polar": false, "nearest_neighbours_Å": {"Pt–Ga": 2.6, "Pd–Ga": 2.64, "Ba–Ga": 3.34}, "neighbours": {"Ba": "6 Ga at 3.34 Å [octahedron, angles 80 to 100°]", "Pd": "8 Ga (2 at 2.64 and 6 at 2.67 Å) and 6 Pt at 3.03 Å", "Pt": "7 Ga (3 at 2.60, 3 at 2.65 and 1 at 2.71 Å) and 3 Pd at 3.03 Å", "Ga1": "4 Pt (3 at 2.60 and 1 at 2.71 Å), 3 Pd at 2.67 Å and 3 Ga at 2.99 Å", "Ga2": "1 Pd at 2.64 Å, 3 Pt at 2.65 Å, 3 Ga at 2.99 Å and 3 Ba at 3.34 Å"}, "lowest_mixture_of_other_formulas": [{"formula": "BaPt2Ga4", "space_group": "Pnma", "share_of_atoms": 0.438, "formation_energy_eV_per_atom": -0.76, "structure_is_by_analogy": true}, {"formula": "BaPt2Ga2", "space_group": "P2_1/c", "share_of_atoms": 0.312, "formation_energy_eV_per_atom": -0.92, "structure_is_from": "the Materials Project"}, {"formula": "PdGa", "space_group": "P2_13", "share_of_atoms": 0.25, "formation_energy_eV_per_atom": -0.656, "structure_is_from": "the Materials Project"}], "energy_above_that_mixture_meV_per_atom": 86}, "notes_on_the_results": {"notes": ["No lower state came from starting with parallel spins."]}, "run_times": {"relaxation_and_ground_state": ["The learned potential PET-MAD, first guess at the structure, which DFT may not use (8 atoms): 18 s on 4 vCPUs (AMD EPYC).", "Our DFT code, r²SCAN single point, 5 runs (8 atoms): from 8 s (256 k-points, light settings) to 19 s (256 k-points, spin-polarised, light settings) on 4 vCPUs (AMD EPYC), summing to 68 s.", "Our DFT code, r²SCAN relaxation (8 atoms, 338 k-points, 5 steps): 11 s on 16 vCPUs (AMD EPYC).", "Our DFT code, r²SCAN single point with band energies (8 atoms, 392 k-points, bands at 156 k-points): 13 s on 16 vCPUs (AMD EPYC).", "Our DFT code, r²SCAN single point with density of states (8 atoms, 121 k-points, 968-point k-mesh for the density of states): 18 s on 4 vCPUs (AMD EPYC).", "Our DFT code, r²SCAN+SOC single point with density of states (8 atoms, 121 k-points, 968-point k-mesh for the density of states): 19 s on 16 vCPUs (AMD EPYC).", "Together these used 18 vCPU-minutes."]}}